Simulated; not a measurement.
{"formula": "K2GeP2", "space_group": "Ibam", "property": "effective masses", "method": {"name": "r²SCAN+rVV10 without spin–orbit coupling or phonons, as the bare bands' conductivity masses, averaged over each edge's carriers at 300 K", "program": "The DFT code and BoltzTraP2 26.3.1", "known_error": "In our tests against HSE06 with spin–orbit coupling, r²SCAN's mean masses were 8% off for the electrons of 12 semiconductors and 13% off for the holes of nine, which were mostly too light."}, "notes": ["A carrier's mass is the harmonic mean over directions.", "The distance to the next band is the least at one k-point, among the states within 0.1 eV of the edge.", "Coordinates of k are in the reciprocal axes of the conventional cell.", "The remaining notes are on the crystal's structure and ground state.", "The gap in r²SCAN+rVV10 is typically 20 to 30% too narrow, by our tests."], "values": {"electron_mass_mₑ": 1.1, "electron_masses_by_direction_mₑ": {"along c": 0.68, "along a": 1.2, "along b": 2.1}, "electron_density_of_states_mass_mₑ": 1.9, "effective_density_of_conduction_states_at_300_K_per_cm3": 6.4e+19, "conduction_bottom_at": "near k = (0, 1, 0.34)", "distance_to_the_next_conduction_band_eV": 0.14, "hole_mass_mₑ": 1.3, "hole_masses_by_direction_mₑ": {"along c": 0.59, "along b": 2.3, "along a": 8.1}, "hole_density_of_states_mass_mₑ": 1.9, "effective_density_of_valence_states_at_300_K_per_cm3": 6.8e+19, "valence_top_at": "zone-boundary point k = (0, 1, 0)", "distance_to_the_next_valence_band_eV": 0.47}, "structure": {"cell": {"a": 6.823, "b": 12.969, "c": 6.295}, "sites": [["K", "8j", 0.1623, 0.3549, 0], ["Ge", "4a", 0, 0, 0.25], ["P", "8j", 0.1713, 0.1, 0]], "relaxed_in": "r²SCAN+rVV10", "starting_structure": "a calculated one, made by putting other elements into a structure from the Materials Project or the Crystallography Open Database and relaxing it with the learned potential PET-OMat"}, "ground_state": {"method": "r²SCAN+rVV10", "program": "dft", "energy_above_hull_meV_per_atom": 0, "magnetic_order": "none"}, "run_times": {"this_property": ["r²SCAN+rVV10 single point with band energies, 2 runs (10 atoms, 32 k-points): 9 s (bands at 1 k-point) and 19 s (bands at 40 k-points) on 4 vCPUs (Intel Xeon).", "r²SCAN+rVV10 single point with band energies, 5 runs (10 atoms, 32 k-points): from 5 s (bands at 320 k-points) to 21 s (bands at 269 k-points) on 16 vCPUs, summing to 65 s.", "BoltzTraP2, band interpolation and Boltzmann transport (10 atoms, 5 bands, 769 irreducible k-points): 16 s on 4 vCPUs (AMD EPYC).", "Together these used 20 vCPU-minutes."]}}